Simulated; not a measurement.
{"formula": "Na3TeF", "space_group": "Pm-3m", "property": "elastic stiffness", "method": {"name": "r²SCAN, from the stresses under strains of about 1% with the atoms relaxed, at 0 K", "program": "dft", "known_error": "In our tests of r²SCAN on semiconductors and insulators without moments, the bulk modulus was typically 6% from the measured one (167 crystals), and the shear modulus 4%, mostly too high (57)."}, "notes": ["The constants are the independent ones, in Voigt's notation.", "The first three moduli are a polycrystal's, as Hill's means of Reuss's and Voigt's bounds, and they give the sound speeds and the Debye temperature. The hydrostatic bulk modulus is a single crystal's, in the limit of zero pressure. The minimum conductivity is Cahill's estimate of what vibrations alone would carry in the same solid fully disordered, at high temperature, and isn't the crystal's.", "An elastically stable crystal can still have unstable vibrations.", "The values leave out spin–orbit coupling.", "The remaining notes are on the crystal's structure and ground state.", "The gap in r²SCAN is typically 20 to 30% too narrow, by our tests."], "structure": {"cell": {"a": 4.668}, "sites": [["Na", "3c", 0, 0.5, 0.5], ["Te", "1a", 0, 0, 0], ["F", "1b", 0.5, 0.5, 0.5]], "relaxed_in": "r²SCAN", "starting_structure": "a calculated one from the Alexandria database"}, "values": {"bulk_modulus_GPa": 33.0, "shear_modulus_GPa": 23.6, "young_modulus_GPa": 57.2, "poisson_ratio": 0.21, "elastically_stable": true, "elastic_constants_GPa": {"C11": 65.2, "C12": 16.9, "C44": 23.3}, "density_g_per_cm3": 3.52, "hydrostatic_bulk_modulus_GPa": 33.0, "bulk_modulus_bounds_GPa": [33.0, 33.0], "shear_modulus_bounds_GPa": [23.6, 23.6], "universal_anisotropy_index": 0.01, "bulk_over_shear_modulus": 1.4, "young_moduli_along_x_y_z_GPa": [58.2, 58.2, 58.2], "linear_compressibilities_along_x_y_z_per_TPa": [10.1, 10.1, 10.1], "longitudinal_sound_speed_km_per_s": 4.28, "transverse_sound_speed_km_per_s": 2.59, "mean_sound_speed_km_per_s": 2.86, "debye_temperature_K": 312, "minimum_lattice_thermal_conductivity_W_per_m_K": 0.71}, "ground_state": {"method": "r²SCAN", "program": "dft", "energy_above_hull_meV_per_atom": 0, "magnetic_order": "none"}, "run_times": {"this_property": ["r²SCAN relaxation in a fixed cell for the elastic constants, 2 runs (5 atoms, 256 k-points, 1 step): 9 to 10 s each on 4 vCPUs (Intel Xeon)."]}}